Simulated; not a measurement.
{"material": "amorphous SiO₂/largely crystalline HfO₂ with an oxide layer of 50% Sm and 50% V", "family": "dipole layers between amorphous silica and largely crystalline hafnia", "design": {"dopant": "Sm", "codopant": "V", "share": 50}, "added_cations_1e14_per_cm2": {"Sm": 3.63, "V": 3.63}, "method": "Learned potentials made this structure. NEP89 quenched the two films, and PET-MAD relaxed them, and then, with every mass set to 25 u, melted the middle of the stack at 5000 K, held it at 3200 K for 4.5 ps, cooled it to 1400 K in 9 ps and then to 100 K, and relaxed it. r²SCAN in our DFT code at 500 eV (PAW, Γ point, dipole correction) then relaxed it for up to 12 steps, towards 0.12 eV/Å. Atoms tagged 0 stayed where the potentials put them, and those tagged 2 moved as one body. The undoped stacks' and crystalline oxides' values were calculated beforehand in our DFT code, with the same PAW files. A threshold shift is the vacuum step of a blank, which is the same stack with a layer of HfO₂, less this stack's. The learned potential is poor for open 4f shells, so it melted Y in place of Sm, and only the DFT relaxation tells the two apart. There Sm is trivalent, with its 4f electrons held in the core, so their levels are left out of the gap.", "check_against_measurements": "This method missed its check: for six elements, differences between mean shifts were 0.32 V off, where 0.25 was allowed and predicting no change gives 0.44. That supports a large change's direction, and not its size. The other quantities are unchecked. No measured shift was compared for Sm. No measured shift was compared for V.", "limits": "There is no silicon channel, gate metal or fixed charge, and the layer was put at the interface by hand. The potentials have no explicit long-range electrostatics. PET-MAD's energies favour large dipoles more than r²SCAN's do, so it probably exaggerates differences between layers. The slab's free faces can set its gap. The melt's height is fixed by an assumed volume for each oxide, which the added thickness mostly repeats.", "note": "This is one small glass. Its step scatters from glass to glass by 0.6 to 1.2 V, depending on the layer, so only the mean of many is a prediction. A state's shares are as our DFT code divides it among the atoms, and another division would give other shares.", "caution": "Some of these results are doubtful; see the notes after them.", "zero_of_the_shifts": "The blank only adds HfO₂ to HfO₂, which should shift nothing, yet its vacuum step lies 0.26 ± 0.05 V from that of the stack with no layer, for an unknown cause. So the zero of these shifts is unsure by about that much, and those from the blank were mostly more negative than the measured ones. This layer's mean shift is negative from the blank and positive from the stack with no layer, so the calculation doesn't show which way it moves a threshold.", "threshold_shift_of_all_cells_V": {"mean": -0.241, "standard_error": 0.066, "cells": 127, "mean_from_the_stack_with_no_layer": 0.026}, "r2SCAN": {"vacuum_step_hafnia_less_silica_eV": -1.72, "slab_gap_eV": 2.123, "highest_filled_state_shares": {"Si": 0.0, "O": 0.94, "Hf": 0.05, "Sm": 0.0, "V": 0.0}, "lowest_empty_state_shares": {"Si": 0.0, "O": 0.24, "Hf": 0.02, "Sm": 0.0, "V": 0.74}, "threshold_shift_V": -0.146, "largest_force_left_eV_per_angstrom": 0.107, "dopants": {"Sm": {"effective_coordination_number": 5.88, "oxygen_bond_angstrom": 2.347, "share_of_its_oxygens_on_Si": 0.32, "share_of_its_oxygens_on_Hf": 0.53}, "V": {"effective_coordination_number": 3.88, "oxygen_bond_angstrom": 1.723, "share_of_its_oxygens_on_Si": 0.19, "share_of_its_oxygens_on_Hf": 0.5}}, "Si_O_Si_bridges": 44, "oxygens_on_one_Si": 9, "O_O_bonds": 0}, "structure_from_the_learned_potentials": {"cell_angstrom": [10.5, 10.5, 30.0], "elements": "Si O O O O Si O Si O O O O O O O O Si O O O O Si Si O Si Si Si Si O O O O O O O O O Si O O O Si Si O O O Si O Si Si Si Si O O Si O O O O O O O Si Si O O Si Si O Si O O O O O O O Hf O O O O O O Hf Hf Hf Hf Hf Hf Hf O O Hf Hf Hf Hf Hf Hf Hf Hf Hf Hf O O O O O Hf O O O Hf O O Hf O O O O O O O O O O O O O Hf O O Hf O O O O O Hf O O O O O Sm V Sm O O O O V V O O O O O V O O Sm O O O O Sm O", "tags": "000001100110010111111111100010001000000110111110011101001001010011111110221112121112121112222121111112212212211121221112221222122211222211122112111111111111111111111111", "positions_angstrom": [[9.438, 1.567, 7.521], [3.667, 6.087, 7.681], [10.252, 8.343, 5.901], [7.912, 2.169, 7.674], [0.241, 3.894, 8.803], [0.502, 8.348, 12.092], [3.319, 8.532, 15.74], [0.986, 3.529, 7.429], [6.335, 0.138, 7.436], [7.927, 3.633, 13.138], [4.95, 8.118, 11.458], [3.45, 8.221, 9.204], [4.907, 9.695, 5.544], [3.943, 3.488, 10.58], [9.073, 8.654, 8.4], [10.045, 4.724, 13.861], [10.032, 6.328, 14.173], [7.237, 1.38, 14.253], [1.492, 5.014, 10.654], [6.751, 5.297, 16.463], [2.093, 8.328, 11.653], [6.126, 7.086, 10.901], [6.634, 2.61, 13.331], [0.147, 6.958, 12.835], [10.431, 4.997, 9.943], [6.342, 1.71, 7.791], [2.511, 9.424, 8.614], [1.383, 8.343, 6.104], [10.215, 2.332, 12.797], [2.467, 2.821, 7.552], [5.47, 8.047, 7.484], [5.261, 2.635, 6.975], [2.667, 3.78, 12.829], [9.355, 0.16, 6.741], [1.267, 4.969, 6.755], [10.402, 2.577, 6.665], [9.43, 6.233, 9.141], [3.481, 10.419, 5.956], [10.253, 1.352, 8.915], [1.841, 10.417, 9.666], [5.418, 6.448, 9.579], [2.72, 5.62, 6.434], [3.422, 0.682, 12.904], [9.532, 4.428, 11.198], [5.729, 1.837, 9.344], [6.454, 6.056, 12.055], [2.406, 3.705, 11.189], [7.583, 8.795, 6.156], [6.082, 9.27, 6.621], [4.938, 2.178, 10.724], [3.584, 8.303, 12.291], [9.004, 7.723, 9.708], [2.229, 6.995, 5.67], [10.445, 0.454, 11.328], [9.071, 9.065, 6.812], [2.196, 9.582, 5.386], [1.582, 2.399, 10.636], [1.453, 8.596, 7.71], [3.56, 4.339, 5.768], [7.516, 7.795, 10.379], [3.37, 10.364, 7.596], [10.121, 8.274, 10.738], [4.518, 7.212, 8.493], [3.714, 2.834, 6.455], [1.851, 0.942, 13.13], [8.55, 6.828, 14.606], [0.247, 0.707, 12.944], [9.516, 3.734, 12.678], [4.14, 1.565, 14.045], [0.789, 1.077, 10.118], [3.978, 1.023, 11.396], [3.457, 1.497, 5.525], [0.251, 9.849, 22.588], [3.755, 2.076, 22.796], [0.519, 6.583, 15.423], [8.498, 9.585, 15.89], [5.682, 0.638, 20.465], [7.254, 0.603, 24.177], [2.483, 4.106, 18.484], [7.25, 9.849, 22.59], [0.571, 1.451, 18.441], [3.575, 6.332, 20.046], [1.904, 3.657, 21.003], [5.502, 7.01, 24.608], [7.327, 4.423, 20.439], [3.753, 0.602, 24.175], [9.222, 2.267, 18.655], [7.208, 9.949, 20.452], [2.083, 7.582, 19.418], [2.002, 8.44, 23.072], [9.003, 3.194, 23.092], [9.001, 4.568, 24.561], [2.004, 1.753, 24.612], [8.943, 7.262, 19.535], [5.503, 8.44, 23.072], [0.298, 10.213, 20.433], [2.384, 2.102, 17.914], [3.702, 4.069, 20.166], [5.308, 7.245, 19.417], [3.595, 3.379, 14.577], [3.757, 0.108, 20.549], [7.252, 5.86, 24.187], [3.752, 5.86, 24.186], [5.615, 8.509, 20.97], [9.002, 7.009, 24.607], [5.501, 9.814, 24.539], [5.039, 7.589, 17.489], [2.0, 4.568, 24.561], [5.504, 3.192, 23.093], [3.785, 9.092, 19.071], [8.61, 1.653, 16.792], [1.888, 0.789, 20.701], [0.252, 5.859, 24.185], [1.866, 7.171, 17.495], [3.75, 4.6, 22.607], [0.253, 0.603, 24.175], [7.253, 8.66, 18.881], [9.131, 7.246, 17.529], [5.642, 7.234, 14.9], [0.251, 4.601, 22.606], [5.502, 4.568, 24.561], [7.253, 4.602, 22.606], [1.91, 8.773, 21.005], [0.253, 2.078, 22.797], [9.005, 9.812, 24.54], [2.001, 7.009, 24.606], [2.212, 3.044, 16.052], [3.753, 7.324, 22.79], [0.251, 7.323, 22.789], [9.003, 8.439, 23.072], [7.349, 3.383, 18.589], [9.026, 3.193, 20.756], [2.004, 3.192, 23.092], [9.003, 1.752, 24.614], [7.252, 7.323, 22.789], [7.254, 2.078, 22.798], [8.96, 5.679, 20.818], [0.511, 6.425, 19.779], [0.162, 4.568, 20.432], [5.505, 1.752, 24.614], [2.003, 9.815, 24.541], [7.058, 6.246, 19.545], [8.896, 0.622, 19.905], [3.748, 9.848, 22.587], [7.17, 7.878, 16.635], [8.508, 0.724, 15.368], [6.887, 5.561, 14.014], [3.476, 7.06, 13.394], [10.222, 4.028, 18.491], [0.171, 9.493, 13.206], [3.782, 9.635, 13.168], [3.965, 7.067, 15.037], [6.049, 4.13, 17.473], [5.546, 3.618, 20.989], [5.12, 4.904, 18.697], [5.602, 9.934, 16.695], [0.411, 8.978, 18.846], [3.448, 5.478, 15.512], [4.151, 9.382, 17.143], [6.134, 2.284, 11.847], [9.989, 0.832, 14.582], [0.219, 8.403, 16.668], [3.11, 0.264, 17.232], [3.705, 2.052, 19.455], [5.625, 3.68, 14.057], [9.043, 8.708, 20.946], [1.449, 5.102, 16.85], [5.01, 3.154, 16.625]]}, "structure_after_r2SCAN": {"cell_angstrom": [10.5, 10.5, 30.0], "elements": "Si O O O O Si O Si O O O O O O O O Si O O O O Si Si O Si Si Si Si O O O O O O O O O Si O O O Si Si O O O Si O Si Si Si Si O O Si O O O O O O O Si Si O O Si Si O Si O O O O O O O Hf O O O O O O Hf Hf Hf Hf Hf Hf Hf O O Hf Hf Hf Hf Hf Hf Hf Hf Hf Hf O O O O O Hf O O O Hf O O Hf O O O O O O O O O O O O O Hf O O Hf O O O O O Hf O O O O O Sm V Sm O O O O V V O O O O O V O O Sm O O O O Sm O", "tags": "000001100110010111111111100010001000000110111110011101001001010011111110221112121112121112222121111112212212211121221112221222122211222211122112111111111111111111111111", "positions_angstrom": [[9.438, 1.567, 7.521], [3.667, 6.087, 7.681], [10.252, 8.343, 5.901], [7.912, 2.169, 7.674], [0.241, 3.894, 8.803], [0.595, 8.372, 11.982], [3.394, 8.534, 15.525], [0.986, 3.529, 7.429], [6.335, 0.138, 7.436], [7.973, 3.332, 13.008], [5.047, 8.073, 11.432], [3.45, 8.221, 9.204], [4.907, 9.695, 5.544], [3.94, 3.498, 10.511], [9.073, 8.654, 8.4], [9.654, 4.89, 13.754], [10.029, 6.476, 14.002], [7.122, 1.229, 14.186], [1.482, 5.026, 10.632], [6.857, 5.25, 16.304], [2.176, 8.323, 11.554], [6.192, 7.039, 10.848], [6.568, 2.488, 13.256], [0.167, 6.942, 12.618], [10.428, 5.003, 9.92], [6.342, 1.71, 7.791], [2.511, 9.424, 8.614], [1.383, 8.343, 6.104], [10.51, 2.511, 12.872], [2.467, 2.821, 7.552], [5.47, 8.047, 7.484], [5.261, 2.635, 6.975], [2.71, 3.804, 12.766], [9.355, 0.16, 6.741], [1.267, 4.969, 6.755], [10.402, 2.577, 6.665], [9.43, 6.233, 9.141], [3.481, 10.419, 5.956], [10.253, 1.352, 8.915], [1.809, 10.395, 9.677], [5.455, 6.435, 9.532], [2.72, 5.62, 6.434], [3.499, 0.661, 12.826], [9.515, 4.389, 11.138], [5.72, 1.82, 9.311], [6.537, 5.931, 11.917], [2.413, 3.721, 11.14], [7.583, 8.795, 6.156], [6.082, 9.27, 6.621], [4.895, 2.165, 10.651], [3.657, 8.278, 12.211], [9.042, 7.736, 9.698], [2.229, 6.995, 5.67], [10.408, 0.592, 11.355], [9.071, 9.065, 6.812], [2.196, 9.582, 5.386], [1.61, 2.408, 10.585], [1.453, 8.596, 7.71], [3.56, 4.339, 5.768], [7.572, 7.795, 10.39], [3.37, 10.364, 7.596], [10.181, 8.378, 10.652], [4.518, 7.212, 8.493], [3.714, 2.834, 6.455], [1.948, 0.939, 13.149], [8.631, 7.141, 14.48], [0.345, 0.773, 12.93], [9.518, 3.695, 12.606], [4.282, 1.571, 13.903], [0.793, 1.095, 10.107], [3.933, 0.997, 11.285], [3.457, 1.497, 5.525], [0.317, 9.92, 22.369], [3.821, 2.146, 22.577], [0.619, 6.639, 15.159], [8.542, 9.742, 15.915], [5.749, 0.659, 20.231], [7.32, 0.674, 23.958], [2.53, 4.091, 18.307], [7.316, 9.92, 22.371], [0.563, 1.45, 18.23], [3.621, 6.363, 19.826], [1.966, 3.696, 20.801], [5.568, 7.081, 24.389], [7.398, 4.496, 20.246], [3.819, 0.672, 23.956], [9.242, 2.3, 18.478], [7.272, 9.976, 20.238], [2.137, 7.628, 19.2], [2.068, 8.511, 22.853], [9.068, 3.264, 22.873], [9.066, 4.638, 24.342], [2.069, 1.824, 24.393], [9.014, 7.319, 19.294], [5.568, 8.511, 22.853], [0.352, 10.262, 20.201], [2.418, 2.075, 17.759], [3.763, 4.081, 19.947], [5.343, 7.262, 19.198], [3.65, 3.377, 14.485], [3.83, 0.12, 20.325], [7.317, 5.93, 23.968], [3.817, 5.931, 23.967], [5.68, 8.536, 20.749], [9.067, 7.08, 24.388], [5.566, 9.885, 24.32], [5.058, 7.596, 17.268], [2.066, 4.638, 24.342], [5.569, 3.263, 22.874], [3.868, 9.089, 18.861], [8.627, 1.875, 16.553], [1.962, 0.83, 20.399], [0.318, 5.93, 23.966], [1.968, 7.235, 17.274], [3.816, 4.671, 22.388], [0.319, 0.674, 23.956], [7.36, 8.688, 18.67], [9.285, 7.245, 17.315], [5.704, 7.141, 14.687], [0.317, 4.672, 22.387], [5.568, 4.639, 24.342], [7.318, 4.673, 22.387], [1.984, 8.83, 20.788], [0.318, 2.149, 22.578], [9.071, 9.883, 24.321], [2.067, 7.08, 24.387], [2.244, 2.997, 15.911], [3.818, 7.394, 22.572], [0.317, 7.394, 22.57], [9.068, 8.51, 22.854], [7.379, 3.395, 18.44], [9.09, 3.25, 20.561], [2.07, 3.263, 22.873], [9.069, 1.823, 24.395], [7.318, 7.394, 22.57], [7.32, 2.148, 22.579], [9.044, 5.75, 20.594], [0.612, 6.405, 19.491], [0.226, 4.605, 20.233], [5.571, 1.823, 24.396], [2.069, 9.886, 24.322], [7.117, 6.285, 19.31], [8.935, 0.667, 19.716], [3.813, 9.919, 22.368], [7.252, 7.9, 16.397], [8.48, 0.798, 15.252], [7.15, 5.442, 13.881], [3.489, 7.024, 13.287], [10.255, 4.045, 18.298], [0.328, 9.495, 13.13], [3.867, 9.616, 13.076], [4.044, 7.006, 14.911], [6.1, 4.116, 17.307], [5.618, 3.697, 20.779], [5.157, 4.947, 18.471], [5.618, 9.977, 16.497], [0.468, 9.002, 18.651], [3.536, 5.424, 15.379], [4.185, 9.373, 16.93], [6.076, 2.22, 11.771], [9.942, 0.824, 14.404], [0.361, 8.566, 16.37], [3.075, 0.22, 17.066], [3.803, 2.078, 19.251], [5.692, 3.66, 13.98], [9.118, 8.754, 20.731], [1.323, 5.113, 16.749], [5.058, 3.119, 16.487]]}, "notes_on_the_results": {"known_limit": "Where our DFT code holds a lanthanide's 4f shell in the core, it uses pslibrary's PAW files with an added f projector. That projector was set by agreement with VASP, so a repeat in VASP isn't wholly independent. "}, "run_times": ["melt and quench of 2 cells with the learned potential PET-MAD, 64 runs (168 atoms): 2,203 to 5,305 s each on 4 vCPUs (AMD EPYC, Intel Xeon).", "r²SCAN relaxation in our DFT code, 128 runs (168 atoms): 153 to 782 s each on 16 vCPUs (AMD EPYC, Intel Xeon).", "HSE06 single point in our DFT code, 4 runs (168 atoms): 536 to 917 s each on 16 vCPUs (AMD EPYC)."]}